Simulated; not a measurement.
{"formula": "HfB2O5", "space_group": "P2_1/c", "property": "relaxed structure and ground state", "method": {"name": "optB88-vdW", "program": "VASP 6.6.1", "in_general": "The crystal is relaxed with density functional theory in VASP, a plane-wave PAW code, using optB88-vdW, a nonlocal van der Waals functional, with spin. DFT starts from a learned potential's guess (PET-MAD or PET-OMat) where that lies near the starting structure, and from the starting structure too where the guess goes far. A few collinear magnetic orders are tried wherever a moment survives, and the relaxation keeps the starting symmetry unless such an order lowers it. All this is at 0 K, for perfectly ordered crystals, without zero-point energy, spin–orbit coupling or a Hubbard U. VASP gives the energies, forces and stresses, and our own optimiser moves the atoms and the cell, with the stress corrected for the finite cutoff."}, "values": {"volume_Å3_per_atom": 8.6, "density_g_per_cm3": 6.76, "formation_energy_eV_per_atom": -3.048, "band_gap_eV": 4.39, "least_direct_gap_eV": 4.53, "magnetic_order": "none"}, "structure": {"cell": {"a": 4.402, "b": 6.941, "c": 9.011, "beta": 90.77}, "sites": [["Hf", "4e", 0.0017, 0.1129, 0.1708], ["B", "4e", 0.4642, 0.0864, 0.6659], ["B", "4e", 0.4733, 0.729, 0.5766], ["O", "4e", 0.2132, 0.5896, 0.8212], ["O", "4e", 0.2323, 0.5964, 0.532], ["O", "4e", 0.3034, 0.1554, 0.8077], ["O", "4e", 0.3284, 0.6053, 0.1506], ["O", "4e", 0.3458, 0.2211, 0.5542]], "relaxed_in": "optB88-vdW", "starting_structure": "a calculated one from the Materials Project", "before_relaxation": {"space_group": "P2_1/c", "cell": {"a": 4.373, "b": 6.889, "c": 8.959, "beta": 90.62}, "sites": [["Hf", "4e", 0.0008, 0.1119, 0.1705], ["B", "4e", 0.464, 0.0869, 0.6668], ["B", "4e", 0.4731, 0.7287, 0.5762], ["O", "4e", 0.2123, 0.5904, 0.8201], ["O", "4e", 0.2306, 0.5965, 0.5317], ["O", "4e", 0.3034, 0.155, 0.8086], ["O", "4e", 0.329, 0.6052, 0.1508], ["O", "4e", 0.3464, 0.2224, 0.5553]]}}, "notes_on_the_results": {"notes": ["Relaxed HfB₂O₅: space group P2_1/c, 32 atoms in the primitive cell, 8.60 Å³ per atom, 6.76 g/cm³", "Neighbours: Hf has 8 O at 2.09 to 2.41 Å. B1 and B2 have 4 O at 1.42 to 1.55 Å. O1 and O2 have 1 B at 1.42 to 1.46 Å and 2 Hf at 2.09 to 2.27 Å. O3 has 2 B at 1.51 and 1.55 Å (112° apart) and 2 Hf at 2.31 and 2.41 Å. O4 and O5 have 2 B at 1.46 to 1.48 Å (121 to 125° apart) and 1 Hf at 2.18 Å. The shortest Hf–Hf distance is 3.45 Å.", "Formation energy: −3.048 eV per atom, from hcp Hf (space group P6_3/mmc), α-rhombohedral B (space group R-3m) and O₂ molecules.", "Magnetism: no moments survive from a start with parallel spins.", "Band gap (optB88-vdW): 4.39 eV, indirect, from the zone-boundary point k = (0.5, 0, 0) to Γ. The least direct gap is 4.53 eV, at Γ. Here k is in the reciprocal axes of the conventional cell."]}, "run_times": {"this_calculation": ["The learned potential PET-MAD, first guess at the structure, which DFT may not use (32 atoms): 17 s on 4 vCPUs (Intel Xeon).", "VASP, optB88-vdW single point, 2 runs (32 atoms): 2.5 min (72 k-points) and 11 min (16 k-points, spin-polarised, light settings) on 32 vCPUs (AMD EPYC).", "The learned potential PET-OMat, finite-difference Hessian to precondition DFT's relaxation (32 atoms): 17 s on 4 vCPUs (AMD EPYC).", "VASP, optB88-vdW relaxation (32 atoms, 16 k-points, 4 steps): 3.2 min on 32 vCPUs (AMD EPYC).", "VASP, optB88-vdW single point with band energies (32 atoms, 36 k-points, bands at 121 k-points): 5.5 min on 32 vCPUs (AMD EPYC).", "Together these used 12 vCPU-hours."]}}